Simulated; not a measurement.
{"formula": "Cs2MgVF6", "space_group": "Fm-3m", "property": "magnetocrystalline anisotropy and orbital moments", "method": {"name": "r²SCAN with spin–orbit coupling, by second variation with a local stand-in for r²SCAN's exchange–correlation kernel in the spins' response", "program": "dft", "known_error": "We haven't tested its orbital moments against measurements."}, "notes": ["These values belong to the calculated collinear order, which may well not be the real one, and another order would have others.", "The crystal and its order are cubic, so to second order in the coupling no direction is favoured. The fourth-order constant that is left isn't calculated.", "Orbital moments are means over a site's atoms, within atomic spheres, in second variation, and positive where parallel to the atom's spin.", "The finest k-mesh has 64 points, with 92 empty bands and a smearing of 0.05 eV.", "The remaining notes are on the crystal's structure and ground state.", "In our tests on five chlorides and bromides, the gap in r²SCAN with a U was up to 1.5 eV too narrow. We have tested no fluoride, whose gap may be several eV too narrow.", "r²SCAN+U can choose the wrong magnetic order, or give one to a crystal that really has none."], "caution": "The crystal's structure or ground state is in some doubt; see the notes after the results.", "structure": {"cell": {"a": 8.464}, "sites": [["Cs", "8c", 0.25, 0.25, 0.25], ["Mg", "4a", 0, 0, 0], ["V", "4b", 0.5, 0.5, 0.5], ["F", "24e", 0.2445, 0, 0]], "relaxed_in": "r²SCAN+U (U = 1 eV on V)", "starting_structure": "a calculated one from the Alexandria database"}, "values": {"anisotropy_constant_MJ_per_m3": null, "spin_magnetisation_T": 0.23, "orbital_moments_μB": {"spins along a": {"V": -0.027}}}, "ground_state": {"method": "r²SCAN+U", "program": "dft", "energy_above_hull_meV_per_atom": 26, "magnetic_order": "ferromagnetic", "kind_of_order_is_decided_in_this_method": false}, "notes_on_the_results": {"notes": ["Spin–orbit coupling is added to the collinear state by second variation. In r²SCAN the spin moments within atomic spheres are V 2.34 μB. This calculation leaves out the U, so its moments and gap differ from the ground state's. Without spin–orbit coupling, and on a rough k-mesh, the gap is about 2.9 eV.", "The remaining notes are on the crystal's structure and ground state.", "Another structure of this formula, one built by analogy with a form of Cs₂NaVF₆, in space group R-3m, lies 21 meV per atom below the crystal.", "The magnetic order is undecided, since the lowest states are too close to rank with confidence.", "The gap depends on the order: in r²SCAN+U and on the same k-points, another state, with opposed spins and no net moment, has a gap that is 0.08 eV wider."]}, "run_times": {"this_property": ["r²SCAN single point with force-theorem magnetic anisotropy (10 atoms, 4×4×4 k-mesh, spin-polarised): 10 s on 4 vCPUs (AMD EPYC)."]}}